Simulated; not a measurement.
{"formula": "Ag3VO4", "space_group": "C2/c", "property": "relaxed structure and ground state", "method": {"name": "PBEsol", "program": "dft", "in_general": "The crystal is relaxed with density functional theory in a plane-wave PAW code, using PBEsol, a GGA functional, with spin. DFT starts from a learned potential's guess (PET-MAD or PET-OMat) where that lies near the starting structure, and from the starting structure too where the guess goes far. A few collinear magnetic orders are tried wherever a moment survives, and the relaxation keeps the starting symmetry unless such an order lowers it. All this is at 0 K, for perfectly ordered crystals, without zero-point energy, spin–orbit coupling, a Hubbard U or long-range dispersion forces."}, "structure": {"cell": {"a": 9.897, "b": 5.008, "c": 10.013, "beta": 115.31}, "sites": [["Ag", "4a", 0, 0, 0], ["Ag", "8f", 0.241, 0.4524, 0.0951], ["V", "4e", 0, 0.5545, 0.25], ["O", "8f", 0.0977, 0.3489, 0.3966], ["O", "8f", 0.1205, 0.2472, 0.7053]], "relaxed_in": "PBEsol", "starting_structure": "a measured one from the Crystallography Open Database", "before_relaxation": {"space_group": "C2/c", "cell": {"a": 10.177, "b": 4.979, "c": 10.215, "beta": 115.69}, "sites": [["Ag", "4a", 0, 0, 0], ["Ag", "8f", 0.2398, 0.4592, 0.0977], ["V", "4e", 0, 0.5362, 0.25], ["O", "8f", 0.0936, 0.3343, 0.3973], ["O", "8f", 0.1185, 0.2639, 0.7107]]}}, "values": {"volume_Å3_per_atom": 14.02, "density_g_per_cm3": 6.49, "formation_energy_eV_per_atom": -1.105, "band_gap_eV": 0.81, "least_direct_gap_eV": 1.11, "magnetic_order": "none"}, "measured": ["Measured at 100 K: a = 10.177 Å, b = 4.979 Å, c = 10.215 Å and β = 115.69° (Cloet et al., Chemistry of Materials, 2012; COD 4001677). The relaxed volume is 3.8% smaller. In the measured cell, the relaxed fractional coordinates put every atom within 0.11 Å of its measured place."], "notes_on_the_results": {"notes": ["Relaxed Ag₃VO₄: space group C2/c, 16 atoms in the primitive cell, 14.02 Å³ per atom, 6.49 g/cm³", "Neighbours: Ag1 has 4 O (2 at 2.25 and 2 at 2.43 Å) and 4 Ag (2 at 3.10 and 2 at 3.13 Å) [AgO₄ square, angles 81 to 99°]. Ag2 has 4 O (2 at 2.13, 1 at 2.46 and 1 at 2.53 Å, the nearest two 179° apart), 3 Ag (1 at 2.84, 1 at 3.10 and 1 at 3.13 Å) and 1 V at 3.09 Å. V has 4 O (2 at 1.71 and 2 at 1.75 Å) [VO₄ tetrahedron]. O1 has 1 V at 1.71 Å and 3 Ag (1 at 2.13, 1 at 2.43 and 1 at 2.53 Å). O2 has 1 V at 1.75 Å and 3 Ag (1 at 2.13, 1 at 2.25 and 1 at 2.46 Å).", "Formation energy: −1.105 eV per atom, from fcc Ag (space group Fm-3m), bcc V (space group Im-3m) and O₂ molecules.", "Magnetism: no moments. No lower state came from starting with parallel or opposed spins.", "Band gap (PBEsol): 0.81 eV, indirect, from a point near k = (0, 0.57, 0) to a point near k = (0, 0.16, 0). The least direct gap is 1.11 eV, at a point near k = (0, 0.37, 0). Here k is in the reciprocal axes of the conventional cell."]}, "run_times": {"this_calculation": ["PBEsol single point, 6 runs (16 atoms): from 12 s (64 k-points, light settings) to 28 s (192 k-points) on 4 vCPUs (Intel Xeon), summing to 2.2 min.", "PBEsol relaxation (16 atoms, 100 k-points, 8 steps): 14 s on 16 vCPUs (Intel Xeon).", "PBEsol single point with band energies (16 atoms, 108 k-points, bands at 170 k-points): 10 s on 16 vCPUs (Intel Xeon).", "PBEsol single point with band energies, 2 runs (16 atoms, 108 k-points): 21 s (bands at 17 k-points) and 25 s (bands at 30 k-points) on 4 vCPUs (Intel Xeon).", "Together these used 18 vCPU-minutes."]}}